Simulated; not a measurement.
{"formula": "Cu3Ag", "space_group": "C2/m", "property": "relaxed structure and formation energy", "method": {"name": "r²SCAN", "program": "dft", "known_error": "On alloys and other crystals with few anions or none in our tests, it missed measured formation enthalpies by 0.05 eV per atom and volumes by 1.5% on average. Its competing phases and elements may have used any of our builds. Put on one zero, their energies agreed within 0.13 meV per atom in nine of ten, but about one magnetic run in fifty ended in another state."}, "notes": ["A learned potential took the relaxation's first steps, and DFT finished it. No distortion of lower symmetry was looked for, except any that an order of spins or orbitals brings, so the crystal may be unstable against one.", "The hull is built from a list of measured and predicted phases of these elements, in the same method. Most of those were relaxed by a learned potential and then loosely by DFT, which in a few left the potential's cell as it was.", "In our tests the cohesive energies of 22 transition metals missed by 0.4 eV per atom on average, and a compound carries its elements' errors in proportion.", "The states at the Fermi level are averaged over about 0.1 eV.", "A label such as Cu1 counts that element's sites, in the structure's order.", "The formation energy is relative to fcc Cu and fcc Ag."], "values": {"formation_energy_eV_per_atom": 0.086, "energy_above_hull_meV_per_atom": 86, "cohesive_energy_eV_per_atom": 3.55, "band_gap_eV": 0.0, "states_at_fermi_level_per_eV_per_atom": 0.28, "unenhanced_sommerfeld_coefficient_mJ_per_K2_per_mol_of_atoms": 0.66, "density_g_per_cm3": 9.55, "volume_Å3_per_atom": 12.98, "magnetic_order": "none", "dimensions_of_bonding": 3, "is_polar": false, "nearest_neighbours_Å": {"Cu–Cu": 2.49, "Cu–Ag": 2.65}, "neighbours": {"Cu1": "9 Cu at 2.49 to 2.65 Å and 3 Ag (2 at 2.66 and 1 at 2.86 Å) [cuboctahedron]", "Cu2": "7 Cu (6 at 2.49 to 2.65 and 1 at 3.00 Å) and 5 Ag (2 at 2.66, 1 at 2.69 and 2 at 2.79 Å)", "Cu3": "11 Cu at 2.49 to 2.65 Å and 1 Ag at 2.65 Å [cuboctahedron]", "Ag": "9 Cu at 2.65 to 2.86 Å and 3 Ag (1 at 2.68 and 2 at 2.71 Å) [cuboctahedron]"}, "lowest_mixture_of_other_formulas": [{"formula": "Cu", "share_of_atoms": 0.75}, {"formula": "Ag", "share_of_atoms": 0.25}], "energy_above_that_mixture_meV_per_atom": 86}, "structure": {"cell": {"a": 8.396, "b": 3.672, "c": 7.446, "beta": 115.26}, "sites": [["Cu", "4i", 0.1241, 0, 0.1694], ["Cu", "4i", 0.1327, 0, 0.7128], ["Cu", "4i", 0.3727, 0, 0.0554], ["Ag", "4i", 0.3806, 0, 0.5748]], "relaxed_in": "r²SCAN", "before_relaxation": {"source": "a calculated one from the Open Quantum Materials Database", "space_group": "C2/m", "cell": {"a": 8.534, "b": 3.688, "c": 7.521, "beta": 115.4}, "sites": [["Cu", "4i", 0.1242, 0, 0.1696], ["Cu", "4i", 0.1325, 0, 0.7116], ["Cu", "4i", 0.3722, 0, 0.0554], ["Ag", "4i", 0.3811, 0, 0.5746]]}}, "notes_on_the_results": {"notes": ["Another structure of this formula, one from OQMD in space group P4/nmm, lies 29 meV per atom below the crystal. That structure has a formation energy of 0.058 eV per atom and 12.9 Å³ per atom, and is listed with 8 atoms in its primitive cell. On its own mesh of k-points, that structure's gap is zero in r²SCAN.", "No lower state came from starting with parallel spins."]}, "run_times": {"relaxation_and_ground_state": ["The learned potential PET-MAD, first guess at the structure, which DFT may not use (8 atoms): 14 s on 4 vCPUs (AMD EPYC).", "r²SCAN single point, 2 runs (8 atoms): 14 s (375 k-points, light settings) and 15 s (98 k-points, spin-polarised) on 4 vCPUs (AMD EPYC).", "r²SCAN single point, 3 runs (8 atoms): from 6 s (375 k-points, spin-polarised, light settings) to 16 s (980 k-points) on 16 vCPUs (AMD EPYC), summing to 31 s.", "r²SCAN relaxation, 2 runs (8 atoms): 10 s (400 k-points, 5 steps) and 24 s (980 k-points, 6 steps) on 16 vCPUs (AMD EPYC).", "r²SCAN single point with band energies (8 atoms, 480 k-points, bands at 636 k-points): 13 s on 16 vCPUs (AMD EPYC).", "Together these used 24 vCPU-minutes."]}}